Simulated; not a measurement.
{"formula": "TlFe2SnO6", "space_group": "P1", "property": "magnetic ground state among collinear orders", "method": {"name": "r²SCAN+U (U = 2.5 eV on Fe)", "program": "dft", "known_error": "On oxides and halides with a U in our tests, it told rightly whether a magnet has a net moment or is an antiferromagnet in 158 of 184, missed measured ordered moments by 0.3 μB on average, and gave an order to 10 of 11 that really have none. Its competing phases and elements may have used any of our builds. Put on one zero, their energies agreed within 0.13 meV per atom in nine of ten, but about one magnetic run in fifty ended in another state."}, "notes": ["The moments are spins alone, and a site's is that within a sphere whose radius is about 0.4 of its atom's shortest bond.", "A label such as Fe1 counts that element's sites, in the structure's order.", "The values with spin–orbit coupling rest on a further run, with no atom moved and the spins started along c. All the others leave it out.", "The polarisation is averaged over about 0.1 eV.", "Moments that are too large can reverse the polarisation's sign, as they do in iron."], "caution": "Some of these results are doubtful; see the notes after them.", "structure": {"cell": {"a": 5.339, "b": 5.394, "c": 5.621, "alpha": 91.35, "beta": 117.68, "gamma": 119.36}, "sites": [["Tl", "1a", 0, 0, 0], ["Fe", "1a", 0.4345, 0.2114, 0.6592], ["Fe", "1a", 0.4516, 0.7234, 0.1798], ["Sn", "1a", 0.0278, 0.5127, 0.5457], ["O", "1a", 0.2524, 0.4473, 0.3618], ["O", "1a", 0.2696, 0.3493, 0.8558], ["O", "1a", 0.5046, 0.9109, 0.8633], ["O", "1a", 0.558, 0.1096, 0.3736], ["O", "1a", 0.9123, 0.7988, 0.3689], ["O", "1a", 0.9473, 0.589, 0.8663]], "relaxed_in": "r²SCAN+U (U = 2.5 eV on Fe)", "starting_structure": "a calculated one from the Alexandria database"}, "values": {"magnetic_order": "ferrimagnetic", "kind_of_order_is_decided_in_this_method": true, "net_moment_μB_per_formula_unit": 0.99, "magnetisation_T": 0.098, "site_moments_μB": {"Fe1": -3.37, "Fe2": 3.94, "O1": 0.09, "O2": 0.04, "O3": 0.05, "O4": 0.07, "O5": 0.09, "O6": 0.06}, "with_spin_orbit": {"sizes_of_spin_moments_μB": {"Fe": {"from": 3.37, "to": 3.94}}, "net_spin_moment_μB_per_formula_unit": 0.99}, "without_it_on_the_same_k_points": {"sizes_of_spin_moments_μB": {"Fe": {"from": 3.37, "to": 3.94}}, "net_spin_moment_μB_per_formula_unit": 0.99}, "list_of_orders": [{"order": "the ground state's order (spins opposed in all of the Fe1–Fe2 pairs at 3.83 Å, all at 3.87 Å, all at 3.90 Å and all at 3.93 Å)", "energy_meV_per_magnetic_atom": -81}, {"order": "spins opposed in all of the Fe1–Fe2 pairs at 3.83 Å, none at 3.87 Å, all at 3.90 Å and all at 3.93 Å", "energy_meV_per_magnetic_atom": -61}, {"order": "spins opposed in all of the Fe1–Fe2 pairs at 3.83 Å, all at 3.87 Å, all at 3.90 Å and none at 3.93 Å", "energy_meV_per_magnetic_atom": -60}, {"order": "spins opposed in none of the Fe1–Fe2 pairs at 3.83 Å, all at 3.87 Å, all at 3.90 Å and none at 3.93 Å", "energy_meV_per_magnetic_atom": -52}, {"order": "parallel spins", "energy_meV_per_magnetic_atom": 0}]}, "ground_state": {"method": "r²SCAN+U", "program": "dft", "energy_above_hull_meV_per_atom": 125}, "notes_on_the_results": {"notes": ["By their coarse meshes of k-points, the list's energies can be several meV off.", "Spins are opposed in all of the Fe1–Fe2 pairs at 3.79 Å and in all at 3.84 Å. The pairs that O bridges at over 140° are Fe–O–Fe at 3.91 Å (141°) and 3.98 Å (140 to 141°), all opposed.", "This is the lowest state found from 17 collinear starts. The list's distances and energies, per Fe, are from rougher runs with fewer k-points, on the structure relaxed from parallel spins. With the two compared states relaxed and with the full k-points, this state lies 90 meV per Fe below parallel spins. The list leaves out further states, from −49 up.", "The electrons with a U may settle in several states, and this is the lowest that a search found in this cell.", "It isn't a half-metal: the minority spin has a gap of 0.81 eV, but the Fermi level lies 0.25 eV above it.", "The crystal comes out as a metal with its U, which suits insulators: a U favours moments, and an order of charges or orbitals that would open a gap can be missed."]}}